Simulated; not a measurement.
{"formula": "Ti5Nb2Mo5", "space_group": "C2/m", "property": "orbital make-up of the electronic states", "method": {"name": "r²SCAN, with Löwdin's projections of the states", "program": "our DFT code", "known_error": "In our tests on 61 crystals, our DFT code and VASP agreed within 0.05 eV on a centre and 1 point on a share nine times in ten, but another choice of orbitals often changes a share by 10 to 60% of itself, and typically moves a centre by 0.1 eV, or by 0.3 for an early metal's d and 0.7 for a metal's p."}, "notes": ["Our DFT code projects the states on free atoms' orbitals, made orthogonal by Löwdin's method, and our own script averages over energy, so counts and shares are approximate.", "A shell's centre is the mean energy of the middle 80% of its filled states, over all its element's atoms, and its marks are the means around their 10% and 90% points. Its count includes its share of the bonds, so a formally empty shell has one too.", "Energies are from the Fermi level, and states are counted down to −17 eV. A shell may have gaps between its marks, so its centre is a mean and needn't be a level. Weight in a distant band can pull a mark far out, and the centre too.", "Densities of states are of both spins, and are converged to about 5%, except beside narrow peaks and in dips. Those at the Fermi level are averaged over about 0.1 eV, so beside a steep edge they take in its tail.", "The rest of the states lies in shells that aren't named, such as most elements' outer s, or in no orbital, as between the atoms. Most metals' empty p shells aren't projected on, so their neighbours' counts and shares take in part of that weight."], "values": {"filled_shells": {"Ti 3d": {"electrons_per_atom": 2.8, "centre_eV": -1.45, "lower_mark_eV": -3.2, "upper_mark_eV": -0.2}, "Nb 4d": {"electrons_per_atom": 4.3, "centre_eV": -1.92, "lower_mark_eV": -3.5, "upper_mark_eV": -0.4}, "Mo 4d": {"electrons_per_atom": 5.4, "centre_eV": -1.87, "lower_mark_eV": -3.4, "upper_mark_eV": -0.5}}, "states_at_the_fermi_level_per_eV_per_atom": 0.96, "mean_states_per_eV_per_atom_in_ranges_from_the_fermi_level": {"−1.5 to 0 eV": 1.33, "−0.3 to 0 eV": 1.19, "0 to 0.3 eV": 0.9, "0 to 1.5 eV": 0.7}, "shares_at_the_fermi_level_percent": {"Ti 3d": 42, "Mo 4d": 30, "Nb 4d": 12, "the rest": 16}, "states_at_the_fermi_level_per_eV_per_atom_of_its_element": {"Ti 3d": 0.98, "Nb 4d": 0.68, "Mo 4d": 0.69}}, "structure": {"cell": {"a": 13.669, "b": 4.415, "c": 7.893, "beta": 124.9}, "sites": [["Ti", "2a", 0, 0, 0], ["Ti", "4i", 0.0791, 0, 0.4239], ["Ti", "4i", 0.1745, 0, 0.8542], ["Nb", "4i", 0.3357, 0, 0.6798], ["Mo", "2d", 0, 0.5, 0.5], ["Mo", "4i", 0.2549, 0, 0.2649], ["Mo", "4i", 0.4216, 0, 0.0956]], "relaxed_in": "r²SCAN", "starting_structure": "a calculated one from the Alexandria database"}, "ground_state": {"method": "r²SCAN", "program": "our DFT code", "energy_above_hull_meV_per_atom": 10, "magnetic_order": "none"}, "notes_on_the_results": {"notes": ["Within 1.5 eV of the Fermi level the density of states, per eV and atom and averaged over about 0.1 eV, is highest (1.51) at the lower end of that range. Within 1.5 eV of the Fermi level it is lowest (0.51) at +1.20 eV."]}, "run_times": {"this_property": ["Our DFT code, r²SCAN single point with density of states (12 atoms, 9×9×9 k-mesh, 17×17×17 k-mesh for the density of states): 2.2 min on 16 vCPUs (AMD EPYC)."]}}